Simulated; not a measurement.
{"formula": "Sc2Se3", "space_group": "C2/c", "property": "refractive index and optical absorption", "method": {"name": "r²SCAN by independent particles, moved to HSE06's gap, without excitons, local fields, phonons or spin–orbit coupling", "program": "dft", "known_error": "In our tests on 54 crystals with direct gaps over 1.2 eV, it missed the refractive index measured below the gap by 3% on average, while Abbe numbers were about a quarter too high, and absorption near the edge was often only half the measured."}, "notes": ["The onsets share the error of HSE06's gap. In our tests on 150 semiconductors to which it gave 1 to 4 eV, HSE06 missed the measured gap by 0.3 eV on average, and was up to about 1 eV too narrow in ionic ones.", "Coordinates of k are in the reciprocal axes of the conventional cell."], "caution": "Some of these results are doubtful; see the notes after them.", "values": {"refractive_index_at_long_wavelengths": 2.9, "electronic_permittivity": 8.38, "refractive_index_at_589_nm": 3.49, "refractive_index_at_589_nm_by_polarisation": {"along b": 3.42, "nearly perpendicular to the bc plane": 3.5, "at 3° from c": 3.56}, "birefringence_at_long_wavelengths": 0.064, "birefringence_at_589_nm": 0.146, "abbe_number": null, "onset_of_direct_absorption_at_1_per_μm_eV": 2.03, "onset_above_band_gap_eV": 0.65, "onset_of_direct_absorption_at_10_per_μm_eV": 2.5, "direct_absorption_at_589_nm_per_μm": 1.6, "efficiency_of_an_ideal_solar_cell_0.5_μm_thick_by_direct_absorption_percent": 13.4}, "structure": {"cell": {"a": 6.744, "b": 11.489, "c": 6.634, "beta": 109.78}, "sites": [["Sc", "4e", 0, 0.2464, 0.25], ["Sc", "4e", 0, 0.5876, 0.25], ["Se", "4c", 0.25, 0.25, 0], ["Se", "8f", 0.2371, 0.4135, 0.5006]], "relaxed_in": "r²SCAN", "starting_structure": "a calculated one from the Alexandria database"}, "ground_state": {"method": "r²SCAN", "program": "dft", "energy_above_hull_meV_per_atom": 35, "magnetic_order": "none"}, "notes_on_the_results": {"notes": ["Every transition is moved up by 0.48 eV, which makes the least direct gap 1.62 eV, as in HSE06. The band gap in HSE06 is 1.38 eV, and without phonons nothing is absorbed between the two.", "The transition across r²SCAN's least direct gap, at the zone-boundary point k = (0, 1, 0), is forbidden or nearly so: its Kane energy 2|p|²/m is under 0.01 eV. The first transition at that point whose mean Kane energy is 1 eV or more lies 1.04 eV higher.", "Direct absorption that is under 1 per μm, but can still matter in a thick piece, begins at the least direct gap of 1.62 eV.", "Some polarisation reaches 1 per μm at 1.97 eV, and at 2.31 eV all of them do, a spread of 0.34 eV. The first polarisation lies at 31° from a and the last along b, 90° apart.", "Up to 9 eV, the mean ε₂, smoothed by 0.1 eV, has a peak of 12 at 3.3 eV.", "Light of 589 nm lies above the direct gap, so the index there is the real part of a complex one, which we haven't tested and which can change fast with the wavelength. The mean index rises by 0.9380 from 656 to 486 nm, for an Abbe number of 2.7, which doesn't count, since the crystal absorbs at or near those wavelengths.", "Sunlight (AM1.5G) offers 33.7 mA/cm² above the band gap of 1.38 eV, of which a film 500 nm thick on a mirror, with no reflection at its front, absorbs 13.7 by direct transitions. With only the radiative loss of a perfect absorber with that gap, a film's efficiency would be 13.4%.", "Spin–orbit coupling, which is left out, narrows the band gap by 0.13 eV, but hardly changes the least direct one.", "The remaining notes are on the crystal's structure and ground state.", "The crystal lies 35 meV per atom above another structure of this formula, one from the Materials Project in space group Fddd.", "At its size, the gap in r²SCAN is typically 20 to 40% too narrow, by our tests, and can be under half the real one."]}, "run_times": {"this_property": ["HSE06 single point with band energies (10 atoms, 4×4×4 k-mesh, bands at 2 k-points): 37 s on 16 vCPUs (AMD EPYC).", "r²SCAN single point with independent-particle optics, 2 runs (10 atoms, 135 k-points): 32 s (1 k-point for the optics, 36 empty bands) and 15 min (65 empty bands, k·p interpolation between the k-points) on 4 vCPUs (AMD EPYC).", "Together these used 72 vCPU-minutes."]}}